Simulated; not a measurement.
{"formula": "CuPSe3", "space_group": "P4_2/mnm", "property": "electric field gradients and quadrupole couplings", "method": {"name": "r²SCAN", "program": "dft", "known_error": "In our tests on 74 crystals, 83 quadrupole couplings of various elements lay typically 10% from the measured ones, and within 25% four times in five, though small ones can be far off."}, "notes": ["The gradients are for atoms at rest. Vzz is the tensor's principal value of largest size. A coupling is the size of eQVzz/h, for the isotope's tabulated quadrupole moment Q (Stone, IAEA, INDC(NDS)-0833, 2021). A site's number counts its element's sites in the structure's order.", "The remaining notes are on the crystal's structure and ground state.", "r²SCAN puts Cu's and Ag's filled d levels too high, so such a compound's gap is typically 0.6 to 1.1 eV too narrow, and can close."], "values": {"sites": {"Cu": {"Vzz_1e21_V_per_m2": -1.27, "asymmetry": 0.0, "Vzz_axis": "along c", "isotope": "63Cu", "quadrupole_coupling_size_MHz": 6.78, "highest_NQR_line_MHz": 3.39}, "P": {"Vzz_1e21_V_per_m2": -1.97, "asymmetry": 0.38}, "Se1": {"Vzz_1e21_V_per_m2": -55.9, "asymmetry": 0.43}, "Se2": {"Vzz_1e21_V_per_m2": 46.2, "asymmetry": 0.25}}}, "structure": {"cell": {"a": 5.568, "c": 15.898}, "sites": [["Cu", "4d", 0, 0.5, 0.25], ["P", "4e", 0, 0, 0.096], ["Se", "4f", 0.2159, 0.2159, 0], ["Se", "8j", 0.2564, 0.2564, 0.3359]], "relaxed_in": "r²SCAN", "starting_structure": "a guess, made by putting other elements into another crystal's structure, and relaxing or resizing it with learned potentials"}, "ground_state": {"method": "r²SCAN", "program": "dft", "energy_above_hull_meV_per_atom": 8, "magnetic_order": "none"}, "notes_on_the_results": {"notes": ["By Löwdin's projections, Cu's d orbitals hold 9.78 electrons, and dxy + dx²−y² − (dxz + dyz)/2 − dz² is −0.03, with z along the axis of Vzz. These counts move charge from anions to cations, so they compare only between sites with like neighbours, and to about 0.03 electron. A positive imbalance makes Vzz more positive, but uneven p orbitals, which aren't counted, often outweigh it."]}, "run_times": {"this_property": ["r²SCAN single point with electric field gradients (20 atoms, 100 k-points): 34 s on 4 vCPUs (AMD EPYC).", "r²SCAN single point (20 atoms, 100 k-points): 46 s on 4 vCPUs (AMD EPYC).", "Together these used 5.3 vCPU-minutes."]}}